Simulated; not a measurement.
{"title": "The residual resistivity of TaC (rock salt) with Al on sites of Ta, 5.8 for each 100 of all its sites, which is 12% of its Ta sites", "composition, at.%": {"Ta": 44.2, "C": 50.0, "Al": 5.8}, "the perfect crystal": "TaC (rock salt), Fm-3m (225)", "series": ["The residual resistivity of TaC (rock salt) with Al on sites of Ta", "The residual resistivity of TaC (rock salt) with defects, about 6 for each 100 of all the crystal's sites", "The residual resistivity of carbides with Al on sites of the other element, about 6 for each 100 of all the crystal's sites"], "method": "The Kubo–Greenwood formula, summed by our own script on the levels and velocities of plane-wave PAW DFT in VASP 6.6.1, in r²SCAN, PBEsol and LDA, all on structures that PBEsol relaxed at 520 eV on 2×2×2 k-points. Each method has one self-consistent run on each cell, on 8 other inequivalent k-points, at 400 eV, with a Gaussian smearing of 0.1 eV and the PBE PAW datasets C, Al and Ta. The runs have no spin, and no moments were tried. A periodic cell conducts perfectly by itself, so each one's conductivity, as a mean over directions, was summed with an added scattering rate η of 0.1 to 0.5 eV (a Lorentzian's half width), and fitted to 1/(ρ + aη) + cη. The result is the cells' mean ρ, and the extrapolation is our own. The atoms are at rest, so it leaves out phonons, as well as grain boundaries, surfaces, spin–orbit coupling and localisation beyond the cell.", "structures found by": "Three supercells of different shapes each had 104 Ta and 104 C sites. In each, 12 random Ta atoms were replaced by Al. Each cell was shaken and relaxed on the learned potential PET-MAD, and PBEsol then relaxed its atoms and its cell. The disorder is frozen in, and wasn't annealed. We didn't calculate whether the crystal would hold so much, or would hold it in this form, so a real film may instead have other defects, clusters or a second phase.", "our tests": "We compared about 680 of our results with about 3 defects for each 100 sites, in PBEsol, with the dilute limit by another method and program, which they needn't match exactly. In hosts with ample carriers, about 530 defects with no spin gave a median of 0.99 times that limit, with four fifths between 0.78 and 1.22 times, and all between 0.3 and 2.5. Another 70 weak scatterers, whose limit is under 5 µΩ·cm, gave 0.8 to 2.3 times, and 34 that were run with spin 0.2 to 1.9. In semimetals and other hosts with few carriers, 46 gave 0.1 to 3.3 times. That leaves out the cases that we call unresolved and ten whose guests lay in another place, and no larger amount was compared. The functionals share these errors, so their spread is no bound on them.", "lab check": "This method narrowly passed its lab check on crystals. r²SCAN (or PBEsol, for three with moments) was off by a factor of 1.32 on average, where our limit for passing is 1.35, against the measured residual resistivities of 21 crystals with 2 to 26% of vacancies or solutes. It gave 0.6 to 1.3 times the measured value, but 3.5 times for one nitride whose perfect crystal is unstable. It put in the right order all ten pairs that differ only in amount, and whose measured values differ by over 20%. None had interstitials or exchanged atoms, and none was of NiAl, TiN, Ru, Mo, Rh or Ir.", "results": {"r²SCAN": {"the residual resistivity, in µΩ·cm": 25.9, "the same from each cell alone, µΩ·cm": [25.6, 32.6, 19.4], "the same from η of 0.2 to 0.6 eV, µΩ·cm": 28.2, "the same for the perfect crystal, which should give zero, µΩ·cm": 0.1, "states at the Fermi level, per eV and atom": 0.26, "the perfect crystal's states there": 0.31}, "PBEsol": {"the residual resistivity, in µΩ·cm": 25.4, "the same from each cell alone, µΩ·cm": [25.3, 31.0, 19.9], "the same from η of 0.2 to 0.6 eV, µΩ·cm": 27.7, "the same for the perfect crystal, which should give zero, µΩ·cm": 0.1, "states at the Fermi level, per eV and atom": 0.28, "the perfect crystal's states there": 0.32}, "LDA": {"the residual resistivity, in µΩ·cm": 25.8, "the same from each cell alone, µΩ·cm": [25.6, 31.5, 20.4], "the same from η of 0.2 to 0.6 eV, µΩ·cm": 28.1, "the same for the perfect crystal, which should give zero, µΩ·cm": 0.1, "states at the Fermi level, per eV and atom": 0.28, "the perfect crystal's states there": 0.32}}, "the methods' range, as % of their mean": 2, "the resistivity over the number of defects for each 100 of all the sites, µΩ·cm": {"r²SCAN": 4.5, "PBEsol": 4.4, "LDA": 4.5}, "each element's rough share of the states at the Fermi level within the atoms' spheres, in r²SCAN, %": {"Ta": 82, "C": 18, "Al": 1}, "the relaxed cells, in PBEsol": {"density, g/cm³": 13.4, "the perfect crystal's density, g/cm³": 14.6, "swelling over the perfect crystal with as many sites, % by volume (unsure by 0.5 points or more)": -1.3, "the largest principal strain of any cell against the perfect crystal, at equal volumes, % (unsure by up to 2 points)": 0.1, "rms move of the atoms from their sites, Å": 0.03, "shortest and typical distance from an atom of the first element to the nearest of the second, Å": {"Al–Al": [2.96, 3.06], "Al–Ta": [3.03, 3.07], "Al–C": [2.11, 2.15], "Ta–Ta": [3.07, 3.11], "Ta–C": [2.16, 2.2], "C–C": [3.01, 3.09]}}, "the first cell": {"vectors, Å": [[6.634, -8.847, 6.63], [-11.059, -6.635, 0.002], [4.426, -6.637, -11.055]], "atoms, Å": [["C", -2.22, -17.7, -4.42], ["C", -2.21, -8.84, -8.89], ["C", 6.69, -15.49, -2.21], ["C", 8.85, -13.33, -2.21], ["C", 0.0, -17.69, -2.22], ["C", 2.21, -11.06, -6.64], ["C", 4.42, -8.85, -6.63], ["C", -4.42, -13.27, -6.64], ["C", 0.0, -15.49, -4.42], ["C", 2.21, -13.27, -4.42], ["C", 4.42, -11.05, -4.42], ["C", -4.42, -15.49, -4.43], ["C", 2.21, -15.48, -2.21], ["C", 4.42, -13.28, -2.21], ["C", 6.64, -11.06, -2.21], ["C", -2.21, -15.42, -2.21], ["C", -4.42, -8.84, -6.58], ["C", 4.42, -15.49, 0.0], ["C", 6.63, -13.27, 0.01], ["C", -2.21, -17.69, 0.0], ["C", -2.21, -11.05, -6.63], ["C", 0.0, -8.85, -6.58], ["C", 2.21, -6.64, -6.68], ["C", -6.63, -11.05, -6.63], ["C", -2.21, -13.26, -4.37], ["C", -0.01, -11.02, -4.42], ["C", 2.15, -8.84, -4.43], ["C", 4.42, -6.63, -4.42], ["C", -4.42, -11.01, -4.42], ["C", -0.04, -13.26, -2.21], ["C", 2.2, -11.06, -2.2], ["C", 4.42, -8.85, -2.22], ["C", -4.39, -13.26, -2.21], ["C", 0.0, -15.48, 0.0], ["C", 2.21, -13.26, 0.05], ["C", 4.43, -11.06, 0.0], ["C", -4.42, -15.48, 0.01], ["C", -4.42, -6.62, -4.42], ["C", 4.38, -13.27, 2.22], ["C", 6.63, -11.05, 2.21], ["C", -2.2, -15.48, 2.21], ["C", -2.22, -8.85, -4.38], ["C", 0.0, -6.67, -4.42], ["C", 2.22, -4.42, -4.43], ["C", -6.59, -8.84, -4.39], ["C", -2.21, -11.07, -2.18], ["C", -0.04, -8.85, -2.24], ["C", 2.21, -6.64, -2.2], ["C", -6.64, -11.02, -2.2], ["C", -2.21, -13.23, -0.03], ["C", -0.04, -11.05, -0.01], ["C", 2.21, -8.86, 0.05], ["C", 4.43, -6.64, -0.01], ["C", -4.39, -11.05, 0.0], ["C", 0.04, -13.27, 2.21], ["C", 2.21, -11.07, 2.2], ["C", 4.39, -8.85, 2.25], ["C", -4.42, -13.27, 2.21], ["C", -6.63, -6.68, -2.21], ["C", 2.22, -13.28, 4.37], ["C", 4.42, -11.01, 4.42], ["C", -4.47, -15.49, 4.42], ["C", -4.42, -8.85, -2.24], ["C", -2.21, -6.69, -2.21], ["C", 0.0, -4.42, -2.21], ["C", -8.79, -8.85, -2.21], ["C", -2.21, -8.89, -0.04], ["C", -0.01, -6.65, 0.0], ["C", 2.2, -4.43, 0.05], ["C", -6.63, -8.86, -0.05], ["C", -2.2, -11.06, 2.16], ["C", 0.05, -8.86, 2.21], ["C", 2.21, -6.64, 2.21], ["C", -6.68, -11.06, 2.21], ["C", -2.2, -13.28, 4.41], ["C", 0.0, -11.05, 4.47], ["C", 2.25, -8.85, 4.38], ["C", 4.43, -6.68, 4.42], ["C", 0.0, -17.7, -6.64], ["C", -6.63, -4.38, -0.01], ["C", 6.59, -17.7, -4.44], ["C", 8.85, -15.49, -4.43], ["C", 0.01, -19.9, -4.43], ["C", -4.42, -6.64, -0.01], ["C", -2.22, -4.42, -0.01], ["C", 0.0, -2.22, 0.0], ["C", -8.84, -6.64, 0.0], ["C", -4.43, -8.85, 2.2], ["C", -2.21, -6.65, 2.21], ["C", 0.04, -4.42, 2.2], ["C", -4.42, -15.53, -8.85], ["C", 2.21, -15.49, -6.64], ["C", 4.43, -13.28, -6.63], ["C", 6.64, -11.06, -6.69], ["C", -2.21, -15.48, -6.63], ["C", 2.26, -17.7, -4.42], ["C", 4.44, -15.53, -4.42], ["C", 6.63, -13.28, -4.43], ["C", -2.21, -13.28, -8.86], ["C", 0.0, -11.06, -8.84], ["C", 2.21, -8.81, -8.85], ["C", 4.38, -6.64, -8.85], ["C", -4.42, -11.06, -8.84], ["C", 0.0, -13.27, -6.63], ["Al", 4.43, -17.69, -4.43], ["Al", 2.22, -6.64, -8.86], ["Al", -0.06, -8.85, -4.38], ["Al", -2.21, -13.21, -2.18], ["Al", 2.21, -13.27, 2.21], ["Al", -4.4, -8.83, -4.36], ["Al", -2.23, -8.89, -2.23], ["Al", -2.21, -11.05, -0.06], ["Al", 2.24, -8.85, 2.24], ["Al", 4.39, -8.85, 4.4], ["Al", -6.58, -8.86, -2.24], ["Al", 2.21, -4.45, 2.2], ["Ta", 6.65, -13.29, -6.65], ["Ta", 2.24, -19.91, -4.44], ["Ta", 6.64, -15.49, -4.42], ["Ta", 8.84, -13.29, -4.42], ["Ta", 0.01, -13.27, -8.85], ["Ta", 2.21, -11.08, -8.86], ["Ta", 4.42, -8.85, -8.85], ["Ta", -2.21, -17.69, -6.64], ["Ta", 0.0, -15.49, -6.65], ["Ta", 2.21, -13.27, -6.63], ["Ta", 4.44, -11.07, -6.64], ["Ta", -0.02, -17.69, -4.42], ["Ta", 2.23, -15.48, -4.43], ["Ta", 4.42, -13.26, -4.42], ["Ta", 6.64, -11.07, -4.42], ["Ta", 0.0, -19.92, -2.21], ["Ta", 2.2, -17.7, -2.23], ["Ta", 4.41, -15.49, -2.21], ["Ta", 6.64, -13.29, -2.21], ["Ta", -4.41, -13.26, -8.84], ["Ta", -2.21, -11.05, -8.84], ["Ta", 0.01, -8.84, -8.87], ["Ta", -4.42, -15.49, -6.65], ["Ta", -2.22, -13.26, -6.65], ["Ta", -0.01, -11.04, -6.63], ["Ta", 2.2, -8.84, -6.63], ["Ta", 4.43, -6.63, -6.63], ["Ta", -2.22, -15.47, -4.41], ["Ta", -0.01, -13.28, -4.41], ["Ta", 2.2, -11.05, -4.42], ["Ta", 4.43, -8.85, -4.42], ["Ta", -2.2, -17.7, -2.21], ["Ta", 0.0, -15.47, -2.2], ["Ta", 2.22, -13.27, -2.22], ["Ta", 4.42, -11.06, -2.21], ["Ta", 0.01, -17.69, -0.01], ["Ta", 2.21, -15.48, 0.02], ["Ta", 4.41, -13.28, 0.02], ["Ta", 6.64, -11.06, 0.01], ["Ta", -4.41, -11.05, -6.61], ["Ta", -2.21, -8.85, -6.61], ["Ta", 0.01, -6.65, -6.63], ["Ta", 2.21, -4.42, -6.64], ["Ta", -4.41, -13.27, -4.42], ["Ta", -2.21, -11.04, -4.42], ["Ta", 2.21, -6.64, -4.41], ["Ta", -4.42, -15.47, -2.21], ["Ta", -0.02, -11.05, -2.21], ["Ta", 2.21, -8.84, -2.23], ["Ta", 4.41, -6.64, -2.21], ["Ta", -2.21, -15.49, -0.01], ["Ta", 0.0, -13.26, 0.01], ["Ta", 2.22, -11.05, 0.01], ["Ta", 4.42, -8.83, -0.01], ["Ta", -2.21, -17.69, 2.22], ["Ta", 0.0, -15.48, 2.21], ["Ta", 4.41, -11.05, 2.22], ["Ta", -6.63, -11.05, -4.4], ["Ta", -2.21, -6.66, -4.42], ["Ta", 0.01, -4.41, -4.41], ["Ta", -4.41, -11.04, -2.21], ["Ta", -0.01, -6.65, -2.22], ["Ta", 2.21, -4.43, -2.22], ["Ta", -4.41, -13.25, -0.01], ["Ta", -0.01, -8.86, 0.02], ["Ta", 2.21, -6.66, 0.01], ["Ta", -4.41, -15.48, 2.22], ["Ta", -2.21, -13.26, 2.22], ["Ta", 0.0, -11.06, 2.19], ["Ta", 4.42, -6.64, 2.2], ["Ta", -2.18, -15.49, 4.42], ["Ta", 0.02, -13.25, 4.4], ["Ta", 2.21, -11.06, 4.41], ["Ta", -4.42, -6.65, -2.22], ["Ta", -2.22, -4.43, -2.21], ["Ta", -0.02, -2.21, -2.21], ["Ta", -6.66, -11.06, -0.01], ["Ta", -4.41, -8.86, -0.01], ["Ta", -2.22, -6.63, -0.02], ["Ta", 0.0, -4.44, -0.01], ["Ta", -4.4, -11.07, 2.2], ["Ta", -2.22, -8.86, 2.21], ["Ta", 0.0, -6.65, 2.21], ["Ta", -4.43, -13.28, 4.42], ["Ta", -2.21, -11.07, 4.44], ["Ta", 0.0, -8.86, 4.41], ["Ta", -8.84, -8.85, 0.0], ["Ta", -6.63, -6.66, -0.01], ["Ta", -4.43, -4.42, -0.01], ["Ta", -2.21, -2.21, 0.0], ["Ta", 11.05, -15.48, -4.43], ["Ta", -6.63, -8.86, 2.21]]}, "run_times": ["relaxations with the learned potential PET-MAD, and not DFT, 4 runs (208 atoms): 33 to 41 s each on 4 vCPUs (AMD EPYC).", "PBEsol relaxation, in VASP, 4 runs (208 atoms): 468 to 1,501 s each on 32 vCPUs (AMD EPYC).", "r²SCAN single point with optical matrix elements, in VASP, 6 runs (208 atoms): 899 to 1,514 s each on 32 vCPUs (AMD EPYC, Intel Xeon).", "PBEsol single point with optical matrix elements, in VASP, 6 runs (208 atoms): 798 to 1,152 s each on 32 vCPUs (AMD EPYC).", "LDA single point with optical matrix elements, in VASP, 6 runs (208 atoms): 655 to 1,000 s each on 32 vCPUs (AMD EPYC)."]}